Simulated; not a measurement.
{"formula": "Mg6PdIn2", "space_group": "P-62m", "property": "Bader charges", "method": {"name": "r²SCAN, with Bader's analysis of the density", "program": "our DFT code", "known_error": "In our tests on over 100 crystals, our DFT code's and VASP's mean charges of an element differed by 0.01 e in the median, and by about 0.3 e at most, in perchlorates, where our DFT code's match a calculation with all the electrons."}, "notes": ["A Bader charge is not an oxidation state: in a salt it's usually smaller, and in an alloy it also counts how the atoms share the space.", "Our own script averages the atoms' charges, and gives any maximum of the density on a bond between two like atoms of a non-metal or metalloid to those atoms.", "Electrons between the atoms, as in an electride, count as an atom's unless the density has a maximum there."], "values": {"mean_charges_e": {"Mg": 1.43, "Pd": -3.76, "In": -2.4}, "mean_basin_volumes_Å3": {"Mg": 8.0, "Pd": 47.5, "In": 47.0}}, "structure": {"cell": {"a": 8.068, "c": 3.365}, "sites": [["Mg", "3f", 0.3654, 0, 0], ["Mg", "3g", 0.741, 0, 0.5], ["Pd", "1a", 0, 0, 0], ["In", "2d", "1/3", "2/3", 0.5]], "relaxed_in": "r²SCAN", "starting_structure": "a calculated one from the Open Quantum Materials Database"}, "ground_state": {"method": "r²SCAN", "program": "our DFT code", "energy_above_hull_meV_per_atom": 0, "magnetic_order": "none"}, "run_times": {"this_property": ["Our DFT code, r²SCAN single point with Bader charges (9 atoms, 540 k-points): 23 s on 4 vCPUs (AMD EPYC)."]}}